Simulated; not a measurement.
{"series": "A molecule parts over two of the surface's atoms (the proton's relay: none; the surface: hydroxylated α-Al₂O₃(1-102), with 4.1 terminal OH and 4.1 bridging OH per nm²; the atoms to which its halves are drawn: Al and O)", "what_changes": "the etchant", "about": "These values are gathered from the members' own records, and the series may have further members that aren't given here. A pair of members is compared in the methods that have both. The methods disagree on it if two put it in opposite orders, each by more than any stated margin, and it's otherwise too close to tell if one is within that margin. Signs are counted likewise. A percentage is null where the mean size is within the margin. Agreement between methods doesn't show that they're right.", "quantities": [{"quantity": "the largest rise on the whole way from the reactants to the products, any desorption included, in eV", "methods_and_checks": ["Plane-wave PAW DFT on slabs in VASP 6.6.1, with no zero-point terms. A learned potential proposed the structures, r²SCAN+rVV10 converged them, and any other method is a single point on those. This sort of step hasn't been checked against measurements. Where 17 saddles from the same search were set against experiments, mostly for small molecules on silicon and metals, r²SCAN+rVV10's energy from the gas was off by 0.38 eV on average (70% of their mean size), and too low in 16. These checks, and any counts of repeated searches, are from calculations in our DFT code, another code. The quickest 26 of 28 steps that were searched afresh in both codes had the same sort of outcome, though in one a search found only a part of the path. Their r²SCAN+rVV10 barriers and other energies differed by a mean 0.018 eV (under 2%), and by at most 0.05 eV but for two reaction energies (0.13 and 0.28 eV), whose searches probably found different products. The other 2 weren't compared. RPBE has no dispersion term, so can put a state that dispersion binds, as it does a large adsorbed molecule, far too high. The methods' agreement is therefore also counted without it."], "members": [{"member": "HBr", "note": "No saddle was found.", "r²SCAN+rVV10": 0.0}, {"member": "HCl", "note": "No saddle was found.", "r²SCAN+rVV10": 0.0}, {"member": "HF", "note": "No saddle was found.", "r²SCAN+rVV10": 0.0}]}, {"quantity": "the reaction energy, in eV", "methods_and_checks": ["Plane-wave PAW DFT on slabs in VASP 6.6.1, with no zero-point terms. A learned potential proposed the structures, r²SCAN+rVV10 converged them, and any other method is a single point on those. This sort of step hasn't been checked against measurements. Where 17 saddles from the same search were set against experiments, mostly for small molecules on silicon and metals, r²SCAN+rVV10's energy from the gas was off by 0.38 eV on average (70% of their mean size), and too low in 16. These checks, and any counts of repeated searches, are from calculations in our DFT code, another code. The quickest 26 of 28 steps that were searched afresh in both codes had the same sort of outcome, though in one a search found only a part of the path. Their r²SCAN+rVV10 barriers and other energies differed by a mean 0.018 eV (under 2%), and by at most 0.05 eV but for two reaction energies (0.13 and 0.28 eV), whose searches probably found different products. The other 2 weren't compared. RPBE has no dispersion term, so can put a state that dispersion binds, as it does a large adsorbed molecule, far too high. The methods' agreement is therefore also counted without it."], "members": [{"member": "HBr", "note": "Its path ends as Br (on 1 Al) + H (on 1 O).", "r²SCAN+rVV10": -1.78, "HSE06-D3(BJ)": -1.84, "rev-vdW-DF2": -1.63, "RPBE": -0.92}, {"member": "HCl", "note": "Its path ends as Cl (on 1 Al) + H (on 1 OH). It's to the lowest product found, which is at another bond or site than the path. The path's own is -1.69 eV in r²SCAN+rVV10.", "r²SCAN+rVV10": -1.85, "HSE06-D3(BJ)": -1.84, "rev-vdW-DF2": -1.66, "RPBE": -0.96}, {"member": "HF", "note": "Its path ends as F (on 1 Al) + H (on 1 O).", "r²SCAN+rVV10": -2.23, "HSE06-D3(BJ)": -2.04, "rev-vdW-DF2": -2.02, "RPBE": -1.5}], "agreement": {"margin": 0.03, "all methods but RPBE": {"on_each_member's_sign": {"agree": 3, "disagree": 0}, "on_each_pair's_order": {"agree": 2, "disagree": 0, "too_close_to_tell": 1}}, "all methods": {"on_each_member's_sign": {"agree": 3, "disagree": 0}, "on_each_pair's_order": {"agree": 2, "disagree": 0, "too_close_to_tell": 1}}, "HSE06-D3(BJ) against r²SCAN+rVV10": {"on_each_member's_sign": {"agree": 3, "disagree": 0}, "on_each_pair's_order": {"agree": 2, "disagree": 0, "too_close_to_tell": 1}, "mean_difference": 0.0467, "mean_absolute_difference_as_percent_of_the_mean_size": 4.4, "mean_absolute_difference_in_changes_between_members_as_percent_of_their_mean_size": 55.6}, "rev-vdW-DF2 against r²SCAN+rVV10": {"on_each_member's_sign": {"agree": 3, "disagree": 0}, "on_each_pair's_order": {"agree": 2, "disagree": 0, "too_close_to_tell": 1}, "mean_difference": 0.183, "mean_absolute_difference_as_percent_of_the_mean_size": 9.4, "mean_absolute_difference_in_changes_between_members_as_percent_of_their_mean_size": 13.3}, "RPBE against r²SCAN+rVV10": {"on_each_member's_sign": {"agree": 3, "disagree": 0}, "on_each_pair's_order": {"agree": 3, "disagree": 0}, "mean_difference": 0.827, "mean_absolute_difference_as_percent_of_the_mean_size": 42.3, "mean_absolute_difference_in_changes_between_members_as_percent_of_their_mean_size": 35.6}}}]}